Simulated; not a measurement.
{"formula": "CaZn3.7Ni1.3", "space_group": "P6/mmm", "property": "random alloy", "of": {"alloy": "Ca(Zn1-xNix)5", "x": 0.26}, "method": {"name": "r²SCAN on a special quasirandom cell of 60 atoms, at 0 K and without the entropy of mixing", "program": "The DFT code, and icet 4.0 for the arrangement", "known_error": "We have no test on such alloys, and in our tests on eight alloys of two metals, the mixing energy missed the measured or fitted one by 17 meV per atom on average, and by 48 in Cu–Au."}, "notes": ["The distances are means over each shared site's 6 or 8 nearest atoms.", "Ni is spread evenly over 2 kinds of site, though real atoms may prefer one.", "The formation energy is relative to fcc Ca, ferromagnetic fcc Ni and hcp Zn."], "structure": {"cell": {"a": 5.181, "c": 4.114}, "sites": [["Ca", "1a", 0, 0, 0], [{"Zn": 0.74, "Ni": 0.26}, "2c", "1/3", "2/3", 0], [{"Zn": 0.74, "Ni": 0.26}, "3g", 0.5, 0, 0.5]], "relaxed_in": "r²SCAN", "starting_structure": "one between the relaxed CaZn5 and CaNi5, both begun in the structure of CaZn5, which is a calculated one from the Materials Project"}, "values": {"mixing_energy_meV_per_atom": -45.8, "interaction_parameter_eV_per_shared_site": -0.286, "formation_energy_eV_per_atom": -0.262, "net_spin_moment_μB_per_atom": 0.0, "density_g_per_cm3": 6.22, "volume_Å3_per_atom": 15.94, "volume_above_vegards_law_percent": -0.5, "mean_nearest_neighbour_distances_Å": {"Zn–Zn": 2.61, "Zn–Ni": 2.51, "Ni–Ni": 2.52}}, "ground_state": {"method": "r²SCAN", "program": "dft", "energy_above_hull_meV_per_atom": 38}, "notes_on_the_results": {"notes": ["Among measured and predicted phases the hull is of CaNi2Zn3 (P6/mmm), Ca2Ni3Zn14 (R-3m) and CaZn2 (Imma), and lies 84 meV per atom below the end members in this structure, from which the mixing energy is taken.", "The mixing energy takes the end members on the cell's own k-points, and would be −45.5 meV per atom with them on their usual meshes. In our tests on small cells of metals, the k-points left errors of up to 4 meV per atom in the mixing energy.", "The cell's spins were started in the ferromagnetic order that was found for CaNi5. No other start was tried, so a lower state may exist, and a real alloy's spins may be disordered. The mixing energy is taken from each end member's own lowest state, which for CaZn5 has no moments.", "The cell ended with next to no moment.", "The structure is the supercell's average, in CaZn5's symmetry, and the atoms lie up to 0.23 Å from its sites. A learned potential took the relaxation's first steps, and DFT finished it."]}, "run_times": {"this_property": ["r²SCAN single point, 5 runs (6 atoms): from 7 s (441 k-points, light settings) to 11 s (441 k-points, spin-polarised, light settings) on 4 vCPUs (AMD EPYC), summing to 44 s.", "r²SCAN relaxation (6 atoms, 441 k-points, 4 steps): 9 s on 4 vCPUs (AMD EPYC).", "r²SCAN single point with band energies (6 atoms, 640 k-points, bands at 192 k-points): 19 s on 4 vCPUs (AMD EPYC).", "The learned potential PET-OMat, first guess at the structure, which DFT may not use (6 atoms): 7 s on 4 vCPUs (Intel Xeon).", "r²SCAN single point, 20 runs: from 6 s (6 atoms, 441 k-points, light settings) to 28 s (12 atoms, 245 k-points, spin-polarised, light settings) on 4 vCPUs (AMD EPYC), summing to 4.4 min.", "r²SCAN single point, 7 runs: from 14 s (12 atoms, 288 k-points, spin-polarised, light settings) to 4.1 min (60 atoms, 100 k-points) on 16 vCPUs (AMD EPYC), summing to 6.5 min.", "r²SCAN relaxation, 5 runs (spin-polarised): from 8 s (6 atoms, 640 k-points, 4 steps) to 7.2 min (60 atoms, 48 k-points, 4 steps) on 16 vCPUs (AMD EPYC), summing to 14 min.", "r²SCAN relaxation, 2 runs (6 atoms, spin-polarised): 9 s (252 k-points, 2 steps) and 14 s (175 k-points, 6 steps) on 4 vCPUs (AMD EPYC).", "r²SCAN single point with band energies (6 atoms, 1,300 k-points, bands at 234 k-points, spin-polarised): 9 s on 16 vCPUs (AMD EPYC).", "The learned potential PET-OMat, relaxations of the shaken end members, with the choice of their supercell (60 atoms): 28 s on 4 vCPUs (AMD EPYC).", "icet and the learned potential PET-OMat, search for a special quasirandom structure, and its relaxation to start DFT from (60 atoms): 44 s on 4 vCPUs (AMD EPYC).", "Together these used 5.9 vCPU-hours.", "Its runs, timed or not, include those on its pure end members."]}}